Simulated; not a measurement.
{"formula": "TlMoH2Br8", "space_group": "P-1", "property": "effective masses", "method": {"name": "r²SCAN+U+rVV10 without spin–orbit coupling or phonons, as the bare bands' conductivity masses, averaged over each edge's carriers at 300 K", "program": "The DFT code and BoltzTraP2 26.3.1"}, "notes": ["A carrier's mass is the harmonic mean over directions.", "The distance to the next band is the least at one k-point, among the states within 0.1 eV of the edge.", "A density-of-states mass is that of one band with both spins which would hold as many carriers.", "Spin–orbit coupling on its heavy atoms can change the masses markedly.", "The moments are held in their order, which a real crystal may have lost at 300 K. Another order, even of nearly the same energy, can halve or double a heavy mass.", "Values are capped at 50 mₑ. A heavier mass is only rough, and the interpolation's noise can make it far too light.", "These masses can depend strongly on the U, and with the same U two codes differed by a quarter in one of our tests. Real carriers in such a crystal may hop as small polarons, which are left out.", "Coordinates of k are in the reciprocal axes of the conventional cell.", "The remaining notes are on the crystal's structure and ground state.", "r²SCAN+U+rVV10 can choose the wrong magnetic order, or give one to a crystal that really has none."], "caution": "Some of these results are doubtful; see the notes after them.", "structure": {"cell": {"a": 6.711, "b": 7.32, "c": 7.425, "alpha": 67.75, "beta": 88.38, "gamma": 87.37}, "sites": [["Tl", "1a", 0, 0, 0], ["Mo", "1g", 0, 0.5, 0.5], ["H", "2i", 0.2936, 0.317, 0.127], ["Br", "2i", 0.1658, 0.1543, 0.6052], ["Br", "2i", 0.1796, 0.5969, 0.1633], ["Br", "2i", 0.2885, 0.6152, 0.6277], ["Br", "2i", 0.3803, 0.1235, 0.1501]], "relaxed_in": "r²SCAN+U+rVV10 (U = 2.7 eV on Mo)", "starting_structure": "a calculated one from the Alexandria database"}, "values": {"electron_mass_mₑ": 3.6, "electron_masses_by_direction_mₑ": {"at 10° from b": 2.0, "at 17° from a": 3.7, "at 16° from the normal to the ab plane": 14}, "electron_density_of_states_mass_mₑ": 3.4, "effective_density_of_conduction_states_at_300_K_per_cm3": 1.6e+20, "conduction_bottom_at": "zone-boundary point k = (0, 0, 0.5)", "distance_to_the_next_conduction_band_of_its_spin_eV": 0.03, "distance_to_the_conduction_bottom_of_the_other_spin_eV": 1.65, "hole_mass_mₑ": 0.85, "hole_masses_by_direction_mₑ": {"along [01−1]": 0.3, "at 3° from a": 5.7, "at 5° from [011]": "over 50"}, "hole_density_of_states_mass_mₑ": 1.9, "effective_density_of_valence_states_at_300_K_per_cm3": 6.5e+19, "valence_top_at": "zone-boundary point k = (0, 0, 0.5)", "distance_to_the_next_valence_band_of_its_spin_eV": 0.85, "distance_to_the_valence_top_of_the_other_spin_eV": 0.48}, "ground_state": {"method": "r²SCAN+U+rVV10", "program": "dft", "energy_above_hull_meV_per_atom": 92, "magnetic_order": "ferromagnetic", "kind_of_order_is_decided_in_this_method": false}, "notes_on_the_results": {"notes": ["Holes, whose edge lies at the zone-boundary point k = (0, 0, 0.5): 0.30 mₑ along [01−1], 5.74 at 3° from a and 59 at 5° from [011], with a harmonic mean of 0.85. Their density-of-states mass, that of one band with both spins which would hold as many carriers as all their valleys do, is 1.89 mₑ. At the edge's own wavevector, the next band of its spin lies 1.08 eV lower. Among the states within 0.1 eV of the edge, that vertical distance falls to about 0.85 eV. The other spin's edge lies about 0.48 eV lower.", "The gap of these bands, 0.16 eV, is well under HSE06's, 0.57, so a light band's mass is probably too light.", "The remaining notes are on the crystal's structure and ground state.", "The magnetic order is undecided, since the lowest states are too close to rank with confidence.", "The gap depends on the order: in r²SCAN+U+rVV10 and on the same k-points, another state, with opposed spins and no net moment, has a gap that is 0.06 eV wider.", "The gap in r²SCAN+U+rVV10 may be too narrow, but a U on Mo or W can also open a gap in a crystal that is really a metal."], "on_the_method": {"known_error": "We have no test on magnets or on bands as narrow as its electrons', whose masses depend strongly on the functional and the U, and whose real carriers often hop as small polarons."}}, "run_times": {"this_property": ["r²SCAN+U+rVV10 single point with band energies, 5 runs (12 atoms, 144 k-points, spin-polarised): from 21 s (bands at 264 k-points) to 46 s (bands at 320 k-points) on 16 vCPUs, summing to 2.9 min.", "BoltzTraP2, band interpolation and Boltzmann transport (12 atoms, 4 bands, 570 irreducible k-points): 5 s on 4 vCPUs (AMD EPYC).", "Together these used 46 vCPU-minutes."]}}